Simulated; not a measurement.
{"formula": "C3H4LiN7O", "space_group": "P-1", "property": "effective masses", "method": {"name": "r²SCAN+rVV10 without spin–orbit coupling or phonons, as the bare bands' conductivity masses, averaged over each edge's carriers at 300 K", "program": "The DFT code and BoltzTraP2 26.3.1", "known_error": "We have no test on bands as narrow as its holes', whose masses depend strongly on the functional, and whose real carriers often hop as small polarons, while in our tests the electrons' masses of 12 semiconductors were 8% off HSE06's."}, "notes": ["A carrier's mass is the harmonic mean over directions.", "The distance to the next band is the least at one k-point, among the states within 0.1 eV of the edge.", "Values are capped at 50 mₑ. A heavier mass is only rough, and the interpolation's noise can make it far too light.", "Coordinates of k are in the reciprocal axes of the conventional cell.", "The remaining notes are on the crystal's structure and ground state.", "The gap in r²SCAN+rVV10 is typically 20 to 30% too narrow, by our tests."], "structure": {"cell": {"a": 3.385, "b": 9.813, "c": 10.438, "alpha": 115.7, "beta": 89.79, "gamma": 99.26}, "sites": [["Li", "2i", 0.0112, 0.3208, 0.0007], ["C", "2i", 0.0815, 0.7614, 0.3146], ["C", "2i", 0.2056, 0.5496, 0.3126], ["C", "2i", 0.2854, 0.7755, 0.5478], ["O", "2i", 0.4545, 0.2152, 0.0009], ["N", "2i", 0.0266, 0.6554, 0.1828], ["N", "2i", 0.1058, 0.5213, 0.1815], ["N", "2i", 0.1945, 0.6998, 0.4006], ["N", "2i", 0.2611, 0.9222, 0.6256], ["N", "2i", 0.37, 0.9456, 0.7574], ["N", "2i", 0.4025, 0.707, 0.6227], ["N", "2i", 0.4531, 0.8191, 0.7557], ["H", "2i", 0.0414, 0.8796, 0.3529], ["H", "2i", 0.29, 0.4699, 0.3493], ["H", "2i", 0.4156, 0.114, 0.9153], ["H", "2i", 0.4645, 0.1954, 0.0865]], "relaxed_in": "r²SCAN+rVV10", "starting_structure": "a measured one from the Crystallography Open Database"}, "values": {"electron_mass_mₑ": 2.1, "electron_masses_by_direction_mₑ": {"at 11° from [110]": 1.7, "at 18° from a": 2.3, "at 9° from the normal to the ab plane": 2.5}, "electron_density_of_states_mass_mₑ": 2.0, "effective_density_of_conduction_states_at_300_K_per_cm3": 7.2e+19, "conduction_bottom_at": "zone-boundary point k = (0.5, −0.5, 0.5)", "distance_to_the_next_conduction_band_eV": 0.37, "hole_mass_mₑ": 4.4, "hole_masses_by_direction_mₑ": {"along a": 1.5, "at 10° from the normal to the ab plane": "over 50", "at 14° from b": "over 50"}, "hole_density_of_states_mass_mₑ": 9.3, "effective_density_of_valence_states_at_300_K_per_cm3": 7.1e+20, "valence_top_at": "zone-boundary point k = (0, 0.5, 0)", "distance_to_the_next_valence_band_eV": 0.0}, "ground_state": {"method": "r²SCAN+rVV10", "program": "dft", "energy_above_hull_meV_per_atom": 234, "magnetic_order": "none"}, "notes_on_the_results": {"notes": ["Holes, whose edge lies at the zone-boundary point k = (0, 0.5, 0): 1.49 mₑ along a, 100 at 10° from the normal to the ab plane and 260 at 14° from b, with a harmonic mean of 4.39. Their density-of-states mass, with all bands and valleys, is 9.32 mₑ. At the edge's own wavevector, the next band lies 0.03 eV lower. Among the states within 0.1 eV of the edge, that vertical distance falls to zero."]}, "run_times": {"this_property": ["r²SCAN+rVV10 single point with band energies, 5 runs (32 atoms, 40 k-points): from 10 s (bands at 27 k-points) to 21 s (bands at 320 k-points) on 16 vCPUs (AMD EPYC), summing to 81 s.", "BoltzTraP2, band interpolation and Boltzmann transport (32 atoms, 4 bands, 384 irreducible k-points): 5 s on 4 vCPUs (Intel Xeon).", "Together these used 22 vCPU-minutes."]}}